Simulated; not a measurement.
{"formula": "Ca2GaGeN", "space_group": "P2_1/m", "property": "Seebeck coefficient against doping and temperature", "of": {"carriers": "holes"}, "method": {"name": "Boltzmann equation at a constant relaxation time, on r²SCAN's bands with spin–orbit coupling", "program": "The DFT code and BoltzTraP2 26.3.1", "known_error": "In our tests on six undoped semimetals at 300 K, it had the wrong sign in four, and missed the measured coefficients by 9 to 177 μV/K. In later tests with the DFT code on ScAs and WSi₂, whose bands overlap by over 1 eV, it had the right signs, and missed their small coefficients by up to 7 μV/K. In our tests on 18 doped crystals with gaps under 1 eV in r²SCAN, it missed 76 measured coefficients by 24 μV/K in the median, and nine in ten by under 100."}, "notes": ["BoltzTraP2 interpolated the bands from 663 k-points that symmetry leaves distinct, and misses further points near the edges by about 3 meV.", "The undoped values hang on the gap, and the coefficient above all on the assumption that electrons and holes have the same relaxation time.", "Each mass is that of one parabolic band with as many holes and the same conductivity or Seebeck coefficient. Those are of the holes alone, and count the undoped crystal's own among them.", "While one sign of carrier conducts, the coefficient depends on how the relaxation time changes with energy, and not on its length. The second set of values has scattering in proportion to the density of states, which in doped crystals missed measurements by more, nearly always falling short, and sometimes had the wrong sign.", "Doping only moves the Fermi level in the static crystal's bands, which is crude at 10²¹ per cm³. Phonon drag and polarons are left out, and whether the crystal can be so doped or so heated isn't calculated."], "caution": "Some of these results are doubtful; see the notes after them.", "structure": {"cell": {"a": 6.644, "b": 3.91, "c": 8.175, "beta": 108.13}, "sites": [["Ca", "2e", 0.1799, 0.25, 0.3725], ["Ca", "2e", 0.1942, 0.25, 0.9673], ["Ga", "2e", 0.5327, 0.25, 0.7516], ["Ge", "2e", 0.6879, 0.25, 0.3017], ["N", "2e", 0.8307, 0.25, 0.8303]], "relaxed_in": "r²SCAN", "starting_structure": "a calculated one, made by putting other elements into a structure from the Materials Project or the Crystallography Open Database and relaxing it with the learned potential PET-OMat"}, "values": {"net_doping_per_cm3": [1e+18, 1e+19, 1e+20, 1e+21], "seebeck_coefficient_microvolt_per_K": {"300 K": [157, 190, 70, null], "600 K": [94, 124, 128, null], "900 K": [90, 100, 141, null]}, "seebeck_coefficient_with_scattering_by_density_of_states_microvolt_per_K": {"300 K": [225, 149, 33, null], "600 K": [154, 147, 72, null], "900 K": [130, 128, 98, null]}, "seebeck_coefficient_by_axis_microvolt_per_K": {"best conducting": {"300 K": [212, 195, 71, null], "600 K": [148, 164, 132, null], "900 K": [137, 143, 156, null]}, "second": {"300 K": [-152, 160, 68, null], "600 K": [-164, -106, 110, null], "900 K": [-143, -125, 54, null]}, "third": {"300 K": [71, 144, 54, null], "600 K": [-17, 12, 71, null], "900 K": [-50, -42, -9, null]}}, "conductivity_over_relaxation_time_1e18_per_ohm_m_s": {"300 K": [0.48, 1.4, 12, null], "600 K": [3.1, 3.5, 11, null], "900 K": [7.5, 7.8, 13, null]}, "conductivity_over_relaxation_time_by_axis_1e18_per_ohm_m_s": {"best conducting": {"300 K": [1.2, 3.5, 31, null], "600 K": [7.4, 8.6, 30, null], "900 K": [18, 19, 34, null]}, "second": {"300 K": [0.18, 0.31, 2.5, null], "600 K": [1.3, 1.2, 2.4, null], "900 K": [2.8, 2.7, 2.9, null]}, "third": {"300 K": [0.1, 0.22, 1.5, null], "600 K": [0.65, 0.67, 1.4, null], "900 K": [1.4, 1.4, 1.6, null]}}, "undoped_seebeck_coefficient_microvolt_per_K": {"300 K": 116, "600 K": 90, "900 K": 89}, "undoped_seebeck_coefficient_with_scattering_by_density_of_states_microvolt_per_K": {"300 K": 231, "600 K": 155, "900 K": 130}, "undoped_seebeck_coefficient_by_axis_microvolt_per_K": {"best conducting": {"300 K": 188, "600 K": 145, "900 K": 136}, "second": {"300 K": -218, "600 K": -170, "900 K": -145}, "third": {"300 K": 26, "600 K": -21, "900 K": -51}}, "undoped_conductivity_over_relaxation_time_1e18_per_ohm_m_s": {"300 K": 0.44, "600 K": 3.1, "900 K": 7.5}, "undoped_conductivity_over_relaxation_time_by_axis_1e18_per_ohm_m_s": {"best conducting": {"300 K": 1.0, "600 K": 7.3, "900 K": 18}, "second": {"300 K": 0.19, "600 K": 1.3, "900 K": 2.8}, "third": {"300 K": 0.095, "600 K": 0.64, "900 K": 1.4}}, "undoped_carriers_of_each_sign_per_cm3": {"300 K": 2.5e+18, "600 K": 2e+19, "900 K": 5.2e+19}, "fermi_level_below_the_valence_band_top_eV": {"300 K": [-0.02, 0.02, 0.15, null], "600 K": [0.01, 0.02, 0.14, null], "900 K": [0.03, 0.04, 0.12, null]}, "conductivity_mass_in_electron_masses": {"300 K": [0.22, 0.22, 0.24, null], "600 K": [0.24, 0.24, 0.25, null], "900 K": [0.26, 0.26, 0.27, null]}, "seebeck_mass_in_electron_masses": {"300 K": [0.46, 0.46, 0.52, null], "600 K": [0.51, 0.51, 0.56, null], "900 K": [0.56, 0.57, 0.59, null]}, "highest_power_factor_over_relaxation_time_1e10_W_per_m_K2_s": {"300 K": 6.1, "600 K": 20, "900 K": 35}, "doping_at_that_power_factor_per_cm3": {"300 K": 4e+19, "600 K": 2e+20, "900 K": 3e+20}, "seebeck_coefficient_at_that_power_factor_microvolt_per_K": {"300 K": 118, "600 K": 95, "900 K": 110}, "with_a_coefficient_of_at_least_100_microvolt_per_K": {"highest_power_factor_over_relaxation_time_1e10_W_per_m_K2_s": {"600 K": 20}, "doping_at_that_power_factor_per_cm3": {"600 K": 2e+20}, "seebeck_coefficient_at_that_power_factor_microvolt_per_K": {"600 K": 101}}, "gap_of_these_bands_eV": 0.11}, "ground_state": {"method": "r²SCAN", "program": "dft", "energy_above_hull_meV_per_atom": 0, "magnetic_order": "none"}, "notes_on_the_results": {"notes": ["The undoped crystal's own electrons and holes change the coefficient by 10 μV/K or more up to 10¹⁹ per cm³ at 300 K, up to 10¹⁹ at 600 K and up to 10²⁰ at 900 K, and the second set's often at heavier doping and lower temperature too. Those values hang on the gap, and on giving electrons and holes the same relaxation time. r²SCAN usually makes a gap too narrow. HSE06 gives these bands a gap of 0.42 eV.", "The bands have a gap of 0.11 eV, against a gap of 0.11 eV without spin–orbit coupling. A narrow gap or an overlap can change much with the method, and these results with it.", "Within 0.3 eV of their top, the valence bands have maxima at Γ (one valley).", "A null Seebeck coefficient at one doping is where the Fermi level would lie over 0.5 eV beyond the gap, which wasn't calculated.", "The values without an axis are for grains of all orientations side by side. In so low a symmetry the axes are the conductivity's principal ones, which are found anew at each doping and temperature. It can conduct under 5% as well along the third as it does at best, so the coefficient there is of little use, and a few carriers of the other sign can set it.", "The highest power factor is sought among the dopings of 10¹⁷ to 10²¹ per cm³ that give the coefficient the carriers' own sign, and leave the Fermi level within 0.5 eV of the gap. At 600 K its coefficient is under 100 μV/K in size, so the carriers' own conduction of heat would leave a poor thermoelectric.", "The remaining notes are on the crystal's structure and ground state.", "In r²SCAN, a gap as narrow as this crystal's is often half the real one, or less."]}, "run_times": {"this_property": ["r²SCAN+SOC single point with band energies, 4 runs (10 atoms, 96 k-points): from 20 s (bands at 59 k-points) to 61 s (bands at 255 k-points) on 16 vCPUs (AMD EPYC), summing to 3.0 min.", "BoltzTraP2, band interpolation and Boltzmann transport (10 atoms, 5 bands, 663 irreducible k-points): 22 s on 4 vCPUs (AMD EPYC).", "BoltzTraP2, band interpolation and search for valleys (10 atoms, 5 bands, 663 irreducible k-points): 20 s on 4 vCPUs (AMD EPYC).", "Together these used 51 vCPU-minutes."]}}